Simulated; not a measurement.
{"material": "ScIn₃ on ZnO(0001)", "family": "contacts to zinc oxide and gallium oxide", "design": {"semiconductor": "ZnO", "face": "(0001)", "contact": "ScIn3"}, "name": "ScIn₃ on ZnO(0001)", "semiconductor": "ZnO", "semiconductor_face": "(0001)", "contact": "ScIn3", "contact_structure": "relaxed from COD 1539387", "contact_space_group": "Pm-3m", "spin": "none, so any magnetic order is left out", "terminating_element": null, "segregated_element": null, "method": "Periodic cells of alternating semiconductor and contact, each with two interfaces and its own orientation of the contact, which takes the strain. The learned potential PET-MAD chose each cell's endings and arrangement. Our DFT code then relaxed all but the semiconductor's middle in r²SCAN (PAW, 480 eV). A barrier joins r²SCAN's Fermi level to the bulk's HSE06 band edges through the electrostatic potential in that middle, with spin–orbit coupling in the valence edge. It is the named face's, and the interface energy is the mean of that face's and the opposite one's. The interface energy is against the bulk semiconductor and the strained contact, whose strain energy is the learned potential's, at the chemical potentials given, which are in the middle of any range that is left free, and against the pure element for any added atoms. That with no reservoir has each cell at the potentials that favour it least, of those that the two crystals allow. A relaxation has settled once its forces are under 0.12 eV/Å and the next step promises under 0.03 eV, or once they are under 0.35 eV/Å and two steps have gained under 0.03 eV.", "check_against_measurements": {"summary": "This method failed its comparison with measurements on such contacts. Against published electron barriers of 28 contacts on ZnO and β-Ga₂O₃, it was 0.57 eV off (root mean square), and 0.28 eV too low on average. The difference between two contacts was 0.75 eV off, which is worse than the 0.25 eV of predicting none, as it makes barriers vary with the metal far more than measured ones do. Compounds and interface energies are unchecked. That comparison came before the search was made to favour stoichiometric faces, and a rerun of most of its cases was still worse than predicting none. The calculated gaps of ZnO and β-Ga₂O₃ are only 2.50 and 4.19 eV, against a measured 3.35 (as quoted in Allen's thesis, University of Canterbury, 2008) and 4.88 (as quoted by Mock et al., Physical Review B 96, 245205, 2017), so hole barriers are probably too low. So these values are this method's, and aren't known to be a real contact's.", "properties": {}}, "notes": ["on this polar face the barrier is rough, as the potential's slope in the semiconductor's middle is followed in a straight line to the face", "every interface is clean and at 0 K; the search lets the outer 3 to 4 Å of each crystal mix, which for a reactive metal can take up most or all of the contact, as that may be only 11 Å thick", "the search is short and can miss the lowest arrangement, and the barriers have no image lowering or band bending", "the k-mesh is shifted to leave out the zone's centre, so states at a band's very edge aren't sampled; a negative barrier means that the Fermi level lies in the band, and its size is rough", "VASP supplied the band edges' small steps from the k-mesh to the true extrema, and the spin–orbit shift", "in choosing the cells, any more or less O than a stoichiometric face has was priced at whichever end of the semiconductor's range of chemical potentials favours it least", "the search could add or remove outer atoms, so the element that meets the contact needn't be the one that usually ends this face"], "caution": "Some of these results are doubtful; see the notes after them.", "electron_barrier_eV": -0.15, "hole_barrier_eV": 2.65, "hse06_band_gap_eV": 2.5, "interface_energy_J_per_m2": -2.44, "interface_energy_with_no_reservoir_J_per_m2": -0.52, "values_are": "means over the cells", "cells_without_a_result": 0, "barrier_standard_error_eV": 0.27, "barrier_standard_error_is": "from the 0.27 eV by which such a contact's cells usually scatter", "chemical_potentials_against_the_elements_eV": {"Zn": -1.64, "O": -1.64, "Sc": -0.81, "In": -0.27}, "cells": [{"contact_face": "(111)", "contact_strains_percent": [2.1, 2.1], "area_angstrom2": 36.3, "formula": "In16O35Sc10Zn32", "electron_barrier_eV": -0.15, "hole_barrier_eV": 2.65, "interface_energy_J_per_m2": -2.44, "rough_electron_barrier_at_the_opposite_face_eV": -0.29, "depth_of_the_deepest_atom_whose_bonding_differs_from_the_bulks_angstrom": 5.5, "k_mesh": [6, 6, 1], "largest_force_eV_per_angstrom": 0.085, "relaxation_settled": true, "thickest_mixed_layer_angstrom": 3.2, "contact_atoms": 26, "contact_atoms_over_3.6_angstrom_from_the_semiconductors": 13, "structure_from_the_learned_potential": {"lattice_angstrom": [[6.478, 0.0, 0.0], [-3.239, 5.61, 0.0], [0.698, -1.979, 39.71]], "species": ["In", "In", "In", "Sc", "O", "Zn", "In", "Sc", "Sc", "O", "O", "O", "Sc", "Zn", "Zn", "Zn", "O", "O", "O", "O", "Zn", "Zn", "Zn", "Zn", "O", "O", "O", "O", "Zn", "Zn", "Zn", "Zn", "O", "O", "O", "O", "Zn", "Zn", "Zn", "Zn", "O", "O", "O", "O", "Zn", "Zn", "Zn", "Zn", "O", "O", "O", "O", "Zn", "Zn", "Zn", "Zn", "O", "O", "O", "O", "Zn", "Zn", "Zn", "Zn", "Zn", "Zn", "Zn", "O", "O", "O", "O", "Zn", "Sc", "Sc", "O", "O", "O", "Sc", "In", "In", "In", "Sc", "In", "In", "In", "In", "In", "Sc", "In", "In", "In", "Sc", "In"], "cartesian_positions_angstrom": [[2.608, 1.391, -15.772], [-2.273, 4.174, -15.576], [0.868, 4.308, -15.472], [-0.625, 1.38, -15.644], [-0.699, 1.359, -13.579], [1.556, 0.336, -13.401], [2.468, 3.008, -13.073], [-0.742, 3.241, -12.969], [4.747, 0.28, -12.251], [-1.3, 2.933, -11.026], [6.245, 0.064, -10.779], [3.416, 0.046, -10.679], [-1.659, 4.811, -10.353], [0.278, 1.996, -10.144], [2.897, 1.976, -10.118], [1.671, 4.274, -9.951], [-1.634, 4.695, -8.324], [0.002, 1.876, -8.174], [3.256, 1.874, -8.166], [1.622, 4.638, -8.054], [0.003, 5.617, -7.525], [-1.611, 2.817, -7.542], [-0.008, 0.02, -7.508], [1.625, 2.752, -7.423], [0.006, 0.002, -5.559], [4.86, 2.82, -5.586], [-0.009, 5.61, -5.57], [1.621, 2.796, -5.494], [1.616, 4.682, -4.898], [3.258, 1.865, -4.892], [-1.62, 4.676, -4.89], [-0.018, 1.868, -4.889], [1.619, 4.675, -2.929], [3.239, 1.87, -2.929], [-1.619, 4.675, -2.929], [0.0, 1.87, -2.929], [0.0, 0.0, -2.296], [4.858, 2.805, -2.296], [0.0, 5.61, -2.296], [1.619, 2.805, -2.296], [0.0, 0.0, -0.316], [4.858, 2.805, -0.316], [0.0, 5.61, -0.316], [1.619, 2.805, -0.316], [1.619, 4.675, 0.316], [3.239, 1.87, 0.316], [-1.619, 4.675, 0.316], [0.0, 1.87, 0.316], [1.619, 4.675, 2.296], [3.239, 1.87, 2.296], [-1.619, 4.675, 2.296], [0.0, 1.87, 2.296], [0.0, 0.0, 2.929], [4.858, 2.805, 2.929], [0.0, 5.61, 2.929], [1.619, 2.805, 2.929], [0.028, -0.007, 4.906], [4.839, 2.807, 4.927], [-0.012, 5.617, 4.955], [1.628, 2.792, 4.918], [1.625, 4.679, 5.23], [3.251, 1.861, 5.631], [-1.603, 4.65, 5.616], [-0.024, 1.894, 5.703], [6.248, 0.426, 7.663], [1.174, 2.811, 7.796], [4.399, 3.022, 8.305], [2.969, 1.915, 7.617], [-0.389, 2.148, 8.988], [-1.809, 4.813, 7.599], [1.72, 4.687, 8.444], [-0.488, 5.771, 8.781], [2.18, 4.635, 10.4], [-0.65, 2.632, 10.839], [-2.608, 3.33, 10.403], [1.314, 3.007, 11.131], [4.97, 0.846, 11.346], [2.946, 1.71, 11.265], [1.718, 0.28, 13.739], [4.929, 0.46, 13.793], [3.374, 3.231, 13.922], [-3.206, 5.102, 16.388], [1.626, 2.284, 16.239], [0.011, 5.096, 16.337], [-1.568, 2.291, 16.394], [0.07, 1.343, 18.892], [1.679, 4.133, 18.885], [3.283, 1.346, 19.032], [-1.568, 4.158, 18.922], [3.294, 3.158, 21.555], [1.66, 0.416, 21.541], [0.074, 3.196, 21.369], [4.944, 0.399, 21.483]]}, "structure_relaxed_in_r2scan": {"lattice_angstrom": [[6.478, 0.0, 0.0], [-3.239, 5.61, 0.0], [0.973, -1.959, 39.847]], "species": ["In", "In", "In", "Sc", "O", "Zn", "In", "Sc", "Sc", "O", "O", "O", "Sc", "Zn", "Zn", "Zn", "O", "O", "O", "O", "Zn", "Zn", "Zn", "Zn", "O", "O", "O", "O", "Zn", "Zn", "Zn", "Zn", "O", "O", "O", "O", "Zn", "Zn", "Zn", "Zn", "O", "O", "O", "O", "Zn", "Zn", "Zn", "Zn", "O", "O", "O", "O", "Zn", "Zn", "Zn", "Zn", "O", "O", "O", "O", "Zn", "Zn", "Zn", "Zn", "Zn", "Zn", "Zn", "O", "O", "O", "O", "Zn", "Sc", "Sc", "O", "O", "O", "Sc", "In", "In", "In", "Sc", "In", "In", "In", "In", "In", "Sc", "In", "In", "In", "Sc", "In"], "cartesian_positions_angstrom": [[2.318, 1.428, -15.719], [-2.574, 4.089, -15.438], [0.565, 4.197, -15.388], [-0.854, 1.249, -15.506], [-1.059, 1.256, -13.534], [1.76, 0.119, -13.41], [2.067, 2.726, -12.634], [-1.117, 3.05, -12.796], [4.576, -0.0, -12.242], [-1.394, 2.97, -10.775], [6.256, 0.052, -10.783], [3.522, 0.024, -10.491], [-1.617, 4.942, -10.314], [0.288, 1.995, -10.193], [3.204, 2.036, -10.151], [1.765, 4.254, -9.914], [-1.585, 4.749, -8.266], [0.063, 1.9, -8.179], [3.336, 1.907, -8.146], [1.686, 4.639, -8.006], [0.071, 5.646, -7.546], [-1.536, 2.864, -7.554], [0.037, 0.053, -7.501], [1.694, 2.747, -7.442], [0.03, 0.018, -5.535], [4.893, 2.837, -5.572], [0.023, 5.625, -5.56], [1.652, 2.799, -5.489], [1.641, 4.687, -4.913], [3.292, 1.879, -4.904], [-1.589, 4.697, -4.901], [0.012, 1.886, -4.896], [1.619, 4.675, -2.929], [3.239, 1.87, -2.929], [-1.619, 4.675, -2.929], [0.0, 1.87, -2.929], [0.0, 0.0, -2.296], [4.858, 2.805, -2.296], [0.0, 5.61, -2.296], [1.619, 2.805, -2.296], [0.0, 0.0, -0.316], [4.858, 2.805, -0.316], [0.0, 5.61, -0.316], [1.619, 2.805, -0.316], [1.619, 4.675, 0.316], [3.239, 1.87, 0.316], [-1.619, 4.675, 0.316], [0.0, 1.87, 0.316], [1.619, 4.675, 2.296], [3.239, 1.87, 2.296], [-1.619, 4.675, 2.296], [0.0, 1.87, 2.296], [0.0, 0.0, 2.929], [4.858, 2.805, 2.929], [0.0, 5.61, 2.929], [1.619, 2.805, 2.929], [0.02, 0.002, 4.878], [4.832, 2.824, 4.92], [-0.016, 5.636, 4.936], [1.603, 2.818, 4.909], [1.62, 4.704, 5.25], [3.233, 1.886, 5.641], [-1.615, 4.679, 5.628], [-0.036, 1.901, 5.693], [6.226, 0.482, 7.704], [1.196, 2.867, 7.887], [4.333, 3.099, 8.339], [2.946, 1.972, 7.593], [-0.406, 2.243, 8.914], [-1.83, 4.862, 7.578], [1.764, 4.716, 8.487], [-0.584, 5.844, 8.82], [2.181, 4.681, 10.437], [-0.646, 2.657, 10.818], [-2.604, 3.373, 10.393], [1.33, 2.996, 11.048], [4.947, 0.921, 11.22], [2.983, 1.739, 11.229], [1.722, 0.424, 13.852], [4.462, -0.883, 14.098], [3.661, 3.185, 13.916], [-3.127, 5.032, 16.665], [1.71, 2.307, 16.412], [0.049, 5.252, 16.666], [-1.397, 2.182, 16.289], [0.077, 1.356, 19.051], [1.752, 4.129, 19.111], [3.32, 1.356, 19.23], [-1.531, 4.114, 19.089], [3.282, 3.05, 21.841], [1.657, 0.369, 21.735], [0.059, 3.221, 21.562], [4.979, 0.369, 21.686]]}}], "notes_on_the_results": {"notes": ["in cell 1 one or more of the contact's atoms have at least four O neighbours, as in their oxide, which the mixed layer's thickness can miss; the barrier is that of this reacted interface", "in cell 1 the two interfaces together hold much more O than the semiconductor's formula gives, as the search could add and remove atoms; a real contact with less O to draw on could have another barrier", "at electron barriers under 0.37 eV the Fermi level is inside r²SCAN's own conduction band, whose electrons may hold the barrier up", "in its cell the two crystals have mixed, so the interface isn't abrupt: the barrier there is that of the mixed layer found, and not of the contact's own crystal and face, and the interface energy includes the heat of that reaction, as far as this thin cell and short search let it go", "the search could add or remove atoms at the chemical potentials given, as if from a reservoir, and the interface energy includes what that gained; had the two crystals been their only source, with pure elements left over, the same cells would give −0.52 J/m², or less if those elements reacted in turn"]}, "run_times": ["structure search with the learned potential PET-MAD (93 atoms): 459 s on 16 vCPUs (AMD EPYC).", "r²SCAN relaxation in our DFT code (93 atoms): 164 s on 16 vCPUs (Intel Xeon).", "r²SCAN single point in our DFT code (93 atoms): 269 s on 16 vCPUs (AMD EPYC)."]}